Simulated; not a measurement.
{"title": "The residual resistivity of IrAl (CsCl type) with vacancies on sites of Ir, 6.1 for each 100 of all its sites, which is 12% of its Ir sites", "composition, at.%": {"Ir": 46.7, "Al": 53.3}, "the perfect crystal": "IrAl (CsCl type), Pm-3m (221)", "series": ["The residual resistivity of IrAl (CsCl type) with vacancies on sites of Ir", "The residual resistivity of IrAl (CsCl type) with defects, about 6 for each 100 of all the crystal's sites", "The residual resistivity of aluminides with vacancies on sites of the other element, about 6 for each 100 of all the crystal's sites"], "method": "The Kubo–Greenwood formula, summed by our own script on the levels and velocities of plane-wave PAW DFT in VASP 6.6.1, in r²SCAN, PBEsol and LDA, all on structures that PBEsol relaxed at 400 eV on 2×2×2 k-points. Each method has one self-consistent run on each cell, on 8 other inequivalent k-points, at 400 eV, with a Gaussian smearing of 0.1 eV and the PBE PAW datasets Al and Ir. The runs have no spin, and no moments were tried. A periodic cell conducts perfectly by itself, so each one's conductivity, as a mean over directions, was summed with an added scattering rate η of 0.1 to 0.5 eV (a Lorentzian's half width), and fitted to 1/(ρ + aη) + cη. The result is the cells' mean ρ, and the extrapolation is our own. The atoms are at rest, so it leaves out phonons, as well as grain boundaries, surfaces, spin–orbit coupling and localisation beyond the cell.", "structures found by": "Three supercells of different shapes each had 106 Ir and 106 Al sites. In each, 13 random Ir atoms were taken out. Each cell was shaken and relaxed on the learned potential PET-MAD, and PBEsol then relaxed its atoms and its cell. The disorder is frozen in, and wasn't annealed. We didn't calculate whether the crystal would hold so much, or would hold it in this form, so a real film may instead have other defects, clusters or a second phase.", "our tests": "We compared about 680 of our results with about 3 defects for each 100 sites, in PBEsol, with the dilute limit by another method and program, which they needn't match exactly. In hosts with ample carriers, about 530 defects with no spin gave a median of 0.99 times that limit, with four fifths between 0.78 and 1.22 times, and all between 0.3 and 2.5. Another 70 weak scatterers, whose limit is under 5 µΩ·cm, gave 0.8 to 2.3 times, and 34 that were run with spin 0.2 to 1.9. In semimetals and other hosts with few carriers, 46 gave 0.1 to 3.3 times. That leaves out the cases that we call unresolved and ten whose guests lay in another place, and no larger amount was compared. The functionals share these errors, so their spread is no bound on them.", "lab check": "This method narrowly passed its lab check on crystals. r²SCAN (or PBEsol, for three with moments) was off by a factor of 1.32 on average, where our limit for passing is 1.35, against the measured residual resistivities of 21 crystals with 2 to 26% of vacancies or solutes. It gave 0.6 to 1.3 times the measured value, but 3.5 times for one nitride whose perfect crystal is unstable. It put in the right order all ten pairs that differ only in amount, and whose measured values differ by over 20%. None had interstitials or exchanged atoms, and none was of NiAl, TiN, Ru, Mo, Rh or Ir.", "doubts": ["Spin–orbit coupling, which these values lack, raised the resistivity of a lone defect of their sort by 69% in our other runs.", "Some of these results are doubtful; see the notes after them."], "results": {"r²SCAN": {"the residual resistivity, in µΩ·cm": 71.1, "the same from each cell alone, µΩ·cm": [89.3, 76.6, 47.4], "the same from η of 0.2 to 0.6 eV, µΩ·cm": 81.7, "the same for the perfect crystal, which should give zero, µΩ·cm": 1.2, "states at the Fermi level, per eV and atom": 0.18, "the perfect crystal's states there": 0.18}, "PBEsol": {"the residual resistivity, in µΩ·cm": 75.8, "the same from each cell alone, µΩ·cm": [93.9, 87.2, 46.4], "the same from η of 0.2 to 0.6 eV, µΩ·cm": 85.9, "the same for the perfect crystal, which should give zero, µΩ·cm": 2.0, "states at the Fermi level, per eV and atom": 0.19, "the perfect crystal's states there": 0.19}, "LDA": {"the residual resistivity, in µΩ·cm": 76.9, "the same from each cell alone, µΩ·cm": [95.2, 90.5, 45.1], "the same from η of 0.2 to 0.6 eV, µΩ·cm": 87.0, "the same for the perfect crystal, which should give zero, µΩ·cm": 2.2, "states at the Fermi level, per eV and atom": 0.19, "the perfect crystal's states there": 0.19}}, "the methods' range, as % of their mean": 8, "the resistivity over the number of defects for each 100 of all the sites, µΩ·cm": {"r²SCAN": 12, "PBEsol": 12, "LDA": 13}, "each element's rough share of the states at the Fermi level within the atoms' spheres, in r²SCAN, %": {"Ir": 92, "Al": 8}, "the relaxed cells, in PBEsol": {"density, g/cm³": 12.4, "the perfect crystal's density, g/cm³": 13.6, "swelling over the perfect crystal with as many sites, % by volume (unsure by 0.5 points or more)": -1.8, "the largest principal strain of any cell against the perfect crystal, at equal volumes, % (unsure by up to 2 points)": 0.3, "rms move of the atoms from their sites, Å": 0.08, "shortest and typical distance from an atom of the first element to the nearest of the second, Å": {"Ir–Ir": [2.88, 2.94], "Ir–Al": [2.5, 2.55], "Al–Al": [2.68, 2.86]}}, "the first cell": {"vectors, Å": [[-0.004, -11.863, 5.944], [2.979, -5.935, -11.898], [14.892, 2.971, 2.972]], "atoms, Å": [["Al", 4.48, -10.38, -7.46], ["Al", 4.52, -16.23, -4.54], ["Al", 4.5, -13.39, -4.49], ["Al", 4.52, -13.4, -1.39], ["Al", 4.46, -10.39, -4.45], ["Al", 4.4, -10.31, -1.4], ["Al", 4.48, -10.31, 1.47], ["Al", 4.5, -10.3, 4.4], ["Al", 4.54, -7.34, -7.4], ["Al", 4.54, -7.34, -4.52], ["Al", 4.46, -7.4, -1.45], ["Al", 4.55, -7.49, 1.53], ["Al", 4.45, -7.53, 4.47], ["Al", 4.47, -4.46, -7.41], ["Al", 4.49, -4.45, -4.47], ["Al", 4.39, -4.53, -1.4], ["Al", 4.38, -4.55, 1.42], ["Al", 7.42, -10.39, -7.46], ["Al", 4.5, -13.42, 1.45], ["Al", 4.45, -1.47, -1.51], ["Al", 4.46, -1.45, 1.47], ["Al", 7.38, -16.24, -4.57], ["Al", 7.45, -13.32, -4.43], ["Al", 7.43, -13.32, -1.5], ["Al", 7.5, -10.48, -4.38], ["Al", 7.49, -10.44, -1.55], ["Al", 7.4, -10.36, 1.61], ["Al", 7.43, -10.38, 4.34], ["Al", 7.37, -7.33, -7.38], ["Al", 7.36, -7.32, -4.53], ["Al", 7.46, -7.41, -1.49], ["Al", 7.39, -7.47, 1.54], ["Al", 7.35, -7.49, 4.38], ["Al", 10.32, -13.29, -4.4], ["Al", 7.4, -4.46, -7.38], ["Al", 7.52, -4.33, -4.37], ["Al", 7.51, -4.38, -1.52], ["Al", 7.43, -4.43, 1.5], ["Al", 10.39, -10.38, -7.43], ["Al", 7.31, -13.47, 1.41], ["Al", 7.47, -1.49, -1.54], ["Al", 7.43, -1.46, 1.5], ["Al", 10.39, -7.39, -7.43], ["Al", 10.41, -16.31, -4.46], ["Al", 10.35, -13.28, -1.56], ["Al", 10.33, -10.47, -4.4], ["Al", 10.36, -10.45, -1.54], ["Al", 10.37, -10.44, 1.55], ["Al", 10.36, -10.44, 4.4], ["Al", 10.42, -7.4, -4.47], ["Al", 10.42, -7.43, -1.48], ["Al", 10.43, -7.42, 1.48], ["Al", 10.42, -7.43, 4.47], ["Al", 13.49, -13.44, -4.41], ["Al", 10.42, -4.43, -7.44], ["Al", 10.38, -4.36, -4.4], ["Al", 10.37, -4.37, -1.54], ["Al", 10.43, -4.45, 1.5], ["Al", 10.41, -4.47, 4.47], ["Al", 10.41, -1.5, -4.44], ["Al", 10.41, -1.46, -1.5], ["Al", 10.43, -1.47, 1.5], ["Al", 13.4, -7.41, -7.43], ["Al", 10.5, 1.57, 1.54], ["Al", 13.48, -13.4, -1.58], ["Al", 13.4, -10.39, -4.5], ["Al", 13.41, -10.38, -1.51], ["Al", 13.47, -10.33, 1.53], ["Al", 13.5, -10.31, 4.38], ["Al", 13.41, -7.41, -4.49], ["Al", 13.41, -7.43, -1.5], ["Al", 13.48, -7.51, 1.56], ["Al", 13.55, -7.43, 4.46], ["Al", 13.41, -7.43, 7.42], ["Al", 13.49, -4.35, -7.53], ["Al", 13.41, -4.44, -4.48], ["Al", 13.42, -4.45, -1.47], ["Al", 13.38, -4.46, 1.48], ["Al", 13.46, -4.54, 4.53], ["Al", 16.47, -10.45, -4.57], ["Al", 13.42, -1.49, -4.49], ["Al", 13.42, -1.48, -1.47], ["Al", 13.49, -1.4, 1.57], ["Al", 13.51, -1.39, 4.38], ["Al", 13.41, 1.51, 1.61], ["Al", 16.41, -4.42, -7.58], ["Al", 16.31, -13.41, -1.58], ["Al", 16.38, -10.36, -1.49], ["Al", 16.32, -10.3, 1.57], ["Al", 1.42, -13.28, 1.43], ["Al", 16.41, -7.4, -4.5], ["Al", 16.4, -7.42, -1.49], ["Al", 1.5, -10.4, -1.35], ["Al", 1.4, -10.4, 1.4], ["Al", 1.45, -10.27, 4.42], ["Al", 16.41, -4.44, -4.48], ["Al", 16.39, -4.45, -1.48], ["Al", 1.54, -7.42, -1.43], ["Al", 1.41, -7.5, 1.53], ["Al", 4.45, -13.45, -7.43], ["Al", 16.39, -1.49, -4.49], ["Al", 1.48, -4.46, -4.43], ["Al", 1.47, -4.45, -1.36], ["Al", 1.5, -4.47, 1.37], ["Al", 1.41, -1.56, -1.42], ["Al", 4.41, -7.47, -10.51], ["Ir", 0.01, -5.9, 2.95], ["Ir", 3.04, -17.73, -5.94], ["Ir", 2.95, -14.79, -5.92], ["Ir", 2.98, -14.81, -2.94], ["Ir", 2.99, -11.86, -5.97], ["Ir", 2.96, -11.86, -2.95], ["Ir", 3.02, -11.9, 0.02], ["Ir", 2.94, -11.82, 2.96], ["Ir", 3.01, -8.85, -8.93], ["Ir", 3.0, -8.89, -5.94], ["Ir", 2.99, -8.88, -2.95], ["Ir", 2.96, -8.9, 2.91], ["Ir", 3.0, -5.91, -8.95], ["Ir", 2.99, -5.94, -5.96], ["Ir", 2.98, -5.95, -2.95], ["Ir", 2.97, -6.0, 2.97], ["Ir", 2.98, -3.02, -5.92], ["Ir", 2.94, -2.97, -2.95], ["Ir", 3.01, -2.96, 0.0], ["Ir", 3.0, 0.04, -0.05], ["Ir", 5.94, -14.83, -2.94], ["Ir", 5.95, -11.89, -5.94], ["Ir", 5.9, -11.87, -2.95], ["Ir", 5.99, -11.82, 0.01], ["Ir", 5.95, -11.93, 2.96], ["Ir", 5.95, -8.9, -8.95], ["Ir", 5.96, -8.9, -5.96], ["Ir", 5.96, -8.89, -3.01], ["Ir", 5.97, -8.87, -0.03], ["Ir", 5.97, -8.9, 5.96], ["Ir", 5.94, -5.9, -8.96], ["Ir", 5.96, -5.91, -2.96], ["Ir", 5.98, -5.92, 0.01], ["Ir", 5.93, -5.91, 2.95], ["Ir", 5.92, -3.02, -2.94], ["Ir", 5.97, -2.96, 0.02], ["Ir", 5.92, -2.94, 2.99], ["Ir", 5.97, 0.02, -0.03], ["Ir", 8.87, -14.85, -2.97], ["Ir", 8.89, -11.88, -5.99], ["Ir", 8.92, -11.89, 0.05], ["Ir", 8.9, -8.89, -5.93], ["Ir", 8.92, -8.89, -2.99], ["Ir", 8.94, -8.93, 0.01], ["Ir", 8.93, -8.87, 2.97], ["Ir", 8.94, -8.9, 5.94], ["Ir", 8.9, -5.92, -8.92], ["Ir", 8.92, -5.89, -5.93], ["Ir", 8.94, -5.92, -2.98], ["Ir", 8.95, -5.93, 0.0], ["Ir", 8.91, -5.92, 2.97], ["Ir", 8.93, -2.94, -5.95], ["Ir", 8.95, -2.94, 0.01], ["Ir", 8.91, -2.95, 3.0], ["Ir", 8.93, 0.0, 0.0], ["Ir", 11.87, -14.81, -2.99], ["Ir", 11.86, -11.9, -5.95], ["Ir", 11.93, -11.87, -2.99], ["Ir", 11.92, -11.87, -0.01], ["Ir", 11.92, -11.88, 2.97], ["Ir", 11.89, -8.91, -5.94], ["Ir", 11.9, -8.91, -3.0], ["Ir", 11.91, -8.92, -0.02], ["Ir", 11.91, -8.92, 2.94], ["Ir", 11.94, -8.91, 5.9], ["Ir", 11.89, -5.91, -8.9], ["Ir", 11.93, -5.9, -5.95], ["Ir", 11.91, -5.92, -2.97], ["Ir", 11.93, -5.94, 0.0], ["Ir", 11.91, -5.96, 2.98], ["Ir", 11.9, -5.95, 5.93], ["Ir", 11.93, -2.95, -5.97], ["Ir", 11.92, -2.95, -2.97], ["Ir", 11.92, -2.95, 0.01], ["Ir", 11.9, -2.99, 2.98], ["Ir", 11.92, 0.02, 0.0], ["Ir", 11.88, -0.02, 2.97], ["Ir", 14.91, -11.83, -3.01], ["Ir", 14.9, -11.86, -0.03], ["Ir", 14.9, -11.9, 2.94], ["Ir", 14.91, -8.89, -5.99], ["Ir", 14.91, -8.88, -3.04], ["Ir", 14.89, -8.9, -0.03], ["Ir", 14.89, -8.93, 5.99], ["Ir", 14.92, -5.91, -5.99], ["Ir", 14.91, -5.93, -3.0], ["Ir", 14.91, -5.95, -0.01], ["Ir", 14.88, -5.91, 2.93], ["Ir", 14.92, -2.97, -5.95], ["Ir", 14.9, -2.99, -2.95], ["Ir", 14.9, -2.98, 0.04], ["Ir", 14.87, -3.0, 2.98], ["Ir", 14.88, -0.02, -0.01]]}, "notes_on_the_results": {"doubts": ["In r²SCAN, PBEsol and LDA the cells differ so much that the value is over 15% unsure."]}, "run_times": ["relaxations with the learned potential PET-MAD, and not DFT, 4 runs (199 to 212 atoms): 30 to 34 s each on 4 vCPUs (AMD EPYC).", "PBEsol relaxation, in VASP, 4 runs (199 to 212 atoms): 726 to 2,368 s each on 32 vCPUs (AMD EPYC).", "r²SCAN single point with optical matrix elements, in VASP, 6 runs (199 to 212 atoms): 1,702 to 2,394 s each on 32 vCPUs (AMD EPYC).", "PBEsol single point with optical matrix elements, in VASP, 6 runs (199 to 212 atoms): 1,143 to 1,775 s each on 32 vCPUs (AMD EPYC).", "LDA single point with optical matrix elements, in VASP, 6 runs (199 to 212 atoms): 776 to 1,709 s each on 32 vCPUs (AMD EPYC, Intel Xeon)."]}